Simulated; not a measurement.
{"formula": "FeOCl", "space_group": "Pmmn", "property": "relaxed structure and ground state", "method": {"name": "PBE+D3", "program": "dft", "in_general": "The crystal is relaxed with density functional theory in a plane-wave PAW code, using PBE+D3, with spin. That is PBE, a GGA functional, with the D3(BJ) correction for dispersion forces. DFT starts from a learned potential's guess (PET-MAD or PET-OMat) where that lies near the starting structure, and from the starting structure too where the guess goes far. A few collinear magnetic orders are tried wherever a moment survives, and the relaxation keeps the starting symmetry unless such an order lowers it. All this is at 0 K, for perfectly ordered crystals, without zero-point energy, spin–orbit coupling or a Hubbard U."}, "caution": "Some of these results are doubtful; see the notes after them.", "structure": {"origin_choice": 2, "cell": {"a": 3.361, "b": 3.667, "c": 7.948}, "sites": [["Fe", "2a", 0.25, 0.25, 0.1198], ["O", "2b", 0.25, 0.75, 0.0516], ["Cl", "2b", 0.25, 0.75, 0.6728]], "relaxed_in": "PBE+D3", "starting_structure": "a measured one from the Crystallography Open Database", "before_relaxation": {"space_group": "Pmmn", "origin_choice": 2, "cell": {"a": 3.302, "b": 3.78, "c": 7.917}, "sites": [["Fe", "2a", 0.25, 0.25, 0.1157], ["O", "2b", 0.25, 0.75, 0.0483], ["Cl", "2b", 0.25, 0.75, 0.67]]}}, "values": {"volume_Å3_per_atom": 16.32, "density_g_per_cm3": 3.64, "formation_energy_eV_per_atom": -1.089, "band_gap_eV": 0.25, "least_direct_gap_eV": 0.41, "magnetic_order": "antiferromagnetic", "net_spin_moment_μB_per_formula_unit": 0.0, "largest_atomic_spin_moment_μB": 3.38}, "measured": ["Measured at an unlisted temperature: a = 3.302 Å, b = 3.780 Å and c = 7.917 Å (Lind, Acta Crystallographica B 26, 1058, 1970; COD 2106381). The relaxed volume is 0.9% smaller. In the measured cell, the relaxed fractional coordinates put every atom within 0.04 Å of its measured place."], "notes_on_the_results": {"notes": ["Relaxed FeOCl: space group Pmmn, 6 atoms in the primitive cell, 16.32 Å³ per atom, 3.64 g/cm³", "Neighbours: Fe has 4 O (2 at 1.91 and 2 at 2.16 Å, the nearest two 147° apart) and 2 Cl at 2.35 Å [FeO₄Cl₂ octahedron, uneven bonds, angles 80 to 102°]. O has 4 Fe (2 at 1.91 and 2 at 2.16 Å, the nearest two 147° apart). Cl has 2 Fe at 2.35 Å (91° apart). The shortest Fe–Fe distance is 3.13 Å.", "The strongest bonds, judged by their lengths, form layers, and the shortest contact between those is Cl–Cl at 3.71 Å.", "Formation energy: −1.089 eV per atom, from ferromagnetic bcc Fe (space group Im-3m), O₂ molecules and Cl₂ molecules.", "D3's coefficients for Fe aren't steady in this crystal. As its lengths go from 85% to 102%, their change moves D3's energy by 51 meV per atom, by the program s-dftd3. In our tests of HSE06+D3, crystals in which it moved by over 8 meV per atom typically came out 2% larger in volume than in r²SCAN+rVV10, and others 3% smaller. So this cell and its energy may be false.", "Magnetism: antiferromagnetic, with no net moment. Spins are opposed in half of the Fe–Fe pairs at 3.13 Å and in all at 3.36 Å. The spins form alternating (110) layers, 2.5 Å apart. The pairs that O bridges at over 140° are Fe–O–Fe at 3.67 Å (147°), all opposed. The moments within atomic spheres, whose radii are about 0.4 of each atom's shortest bond and so grow with it, are Fe ±3.38 μB.", "This is the lowest state found from nine collinear starts. On the structure relaxed from parallel spins, rougher runs with fewer k-points give the states these energies in meV per Fe, by the share of Fe–Fe pairs that are opposed: this order (half at 3.08 Å, all at 3.27 Å, all at 3.75 Å and half at 6.64 Å), −274; half at 3.08 Å, half at 3.27 Å, all at 3.75 Å and half at 6.64 Å, −265; half at 3.08 Å, none at 3.27 Å, all at 3.75 Å and half at 6.64 Å, −245; half at 3.08 Å, all at 3.27 Å, none at 3.75 Å and half at 6.64 Å, −95; parallel, 0. With each relaxed and with the full k-points, this state lies 321 meV per Fe below parallel spins. The list leaves out further states, from −76 up.", "This order strains the crystal by up to 0.9%, which is averaged out in the structure above.", "Band gap (PBE+D3): 0.25 eV, indirect. The least direct gap is 0.41 eV. That is in the zone of the magnetic cell, which is twice as large as the crystal's primitive cell and folds its bands."], "on_the_method": {"caveats": ["D3's coefficients for Fe aren't steady in this crystal. As its lengths go from 85% to 102%, their change moves D3's energy by 51 meV per atom, by the program s-dftd3. In our tests of HSE06+D3, crystals in which it moved by over 8 meV per atom typically came out 2% larger in volume than in r²SCAN+rVV10, and others 3% smaller. So this cell and its energy may be false.", "D3's coefficients change steeply with this crystal's size, which may have given it a false cell, energy, modulus or magnetic order."]}}, "run_times": {"this_calculation": ["PBE+D3 single point, 11 runs: from 3 s (6 atoms, 192 k-points, light settings) to 32 s (12 atoms, 96 k-points, spin-polarised, light settings) on 4 vCPUs (AMD EPYC), summing to 3.0 min.", "PBE+D3 single point (24 atoms, 48 k-points, spin-polarised, light settings): 12 s on 16 vCPUs (AMD EPYC).", "PBE+D3 relaxation (6 atoms, 336 k-points, spin-polarised, 13 steps): 3.0 min on 4 vCPUs (AMD EPYC).", "PBE+D3 relaxation, 4 runs (spin-polarised): from 18 s (12 atoms, 224 k-points, 2 steps) to 70 s (12 atoms, 96 k-points, 14 steps) on 16 vCPUs (AMD EPYC), summing to 3.5 min.", "PBE+D3 single point with band energies, 2 runs (12 atoms, 224 k-points, spin-polarised): 10 s (bands at 25 k-points) and 27 s (bands at 229 k-points) on 16 vCPUs (AMD EPYC).", "s-dftd3, D3 dispersion energies at several volumes (6 atoms): 1 s on 4 vCPUs (AMD EPYC).", "Together these used 93 vCPU-minutes."]}}